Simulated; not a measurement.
{"formula": "Tl3Mg2PaS6", "space_group": "C2/m", "property": "relaxed structure and formation energy", "method": {"name": "r²SCAN", "program": "dft", "known_error": "On compounds of Pa to Cm in our tests, with or without rVV10, it missed over 50 measured formation enthalpies by 0.07 to 0.08 eV per atom and 147 volumes by 2.2% on average. Its competing phases and elements may have used any of our builds. Put on one zero, their energies agreed within 0.13 meV per atom in nine of ten, but about one magnetic run in fifty ended in another state."}, "notes": ["A learned potential took the relaxation's first steps, and DFT finished it. No distortion of lower symmetry was looked for, except any that an order of spins or orbitals brings, so the crystal may be unstable against one.", "The values with spin–orbit coupling rest on a further run, with no atom moved. All the others leave it out. With Pa to Cm we haven't tested the coupling's effect on the formation energy against measurement, and it can differ much between functionals and between programs.", "The hull is built from a list of measured and predicted phases of these elements, in the same method. Most of those were relaxed by a learned potential and then loosely by DFT, which in a few left the potential's cell as it was.", "In our tests the cohesive energies of Th to Cm missed by up to 1 eV per atom.", "Without spin–orbit coupling, which lowers free atoms of Tl, Pb, Bi and Po, the cohesive energy is too high.", "A label such as Tl1 counts that element's sites, in the structure's order.", "Our list of phases has no other structure of this formula, so none was compared.", "Few compounds of Pa have been made, so a missing competing phase is likelier than usual.", "Protactinium has no stable isotope, so this crystal is radioactive.", "The gap in r²SCAN is typically 20 to 30% too narrow, by our tests.", "With spin–orbit coupling a gap in r²SCAN is usually too narrow, so it needn't be nearer the real one than the gap without."], "values": {"formation_energy_eV_per_atom": -1.284, "energy_above_hull_meV_per_atom": 0, "cohesive_energy_eV_per_atom": 4.1, "band_gap_eV": 1.68, "gap_is_direct": false, "least_direct_gap_eV": 1.83, "density_g_per_cm3": 6.19, "volume_Å3_per_atom": 24.26, "magnetic_order": "none", "formation_energy_with_spin_orbit_eV_per_atom": -1.252, "band_gap_with_spin_orbit_eV": 1.54, "least_direct_gap_with_spin_orbit_eV": 1.63, "dimensions_of_bonding": 3, "is_polar": false, "nearest_neighbours_Å": {"Mg–S": 2.65, "Pa–S": 2.65, "Tl–S": 3.21}, "neighbours": {"Tl1": "6 S (2 at 3.21 and 4 at 3.22 Å)", "Tl2": "6 S (4 at 3.21 and 2 at 3.22 Å)", "Mg": "6 S (2 at 2.65 and 4 at 2.66 Å) [MgS₆ octahedron, angles 87 to 93°]", "Pa": "6 S at 2.65 Å [PaS₆ octahedron, angles 87 to 93°]", "S1": "1 Pa at 2.65 Å, 2 Mg at 2.66 Å and 3 Tl (1 at 3.21 and 2 at 3.22 Å)", "S2": "1 Pa at 2.65 Å, 2 Mg at 2.65 and 2.66 Å and 3 Tl (2 at 3.21 and 1 at 3.22 Å)"}, "shortest_distances_of_other_pairs_Å": {"Tl–Tl": 3.84, "Mg–Pa": 3.86, "Mg–Mg": 3.86}, "lowest_mixture_of_other_formulas": [{"formula": "Tl3PaS4", "space_group": "Cmmm", "share_of_atoms": 0.667, "formation_energy_eV_per_atom": -1.062, "structure_is_from": "OQMD"}, {"formula": "MgS", "space_group": "Fm-3m", "share_of_atoms": 0.333, "formation_energy_eV_per_atom": -1.677, "structure_is_from": "the Materials Project"}], "energy_above_that_mixture_meV_per_atom": -17}, "structure": {"cell": {"a": 6.679, "b": 11.573, "c": 7.853, "beta": 106.41}, "sites": [["Tl", "2a", 0, 0, 0], ["Tl", "4g", 0, 0.332, 0], ["Mg", "4h", 0, 0.1666, 0.5], ["Pa", "2d", 0, 0.5, 0.5], ["S", "4i", 0.2317, 0, 0.6931], ["S", "8j", 0.2304, 0.3337, 0.6917]], "relaxed_in": "r²SCAN", "before_relaxation": {"source": "a calculated one from the Alexandria database", "space_group": "C2/m", "cell": {"a": 6.708, "b": 11.626, "c": 7.879, "beta": 106.43}, "sites": [["Tl", "2a", 0, 0, 0], ["Tl", "4g", 0, 0.3323, 0], ["Mg", "4h", 0, 0.1667, 0.5], ["Pa", "2d", 0, 0.5, 0.5], ["S", "4i", 0.2325, 0, 0.6929], ["S", "8j", 0.23, 0.3341, 0.6917]]}}, "notes_on_the_results": {"notes": ["Through its 6 S, each Tl shares edges with 6 Tl, 4 Mg and 2 Pa, and corners with 4 Mg and 2 Pa. Through its 6 S, Mg shares edges with 6 Tl, 3 Mg and 3 Pa, and corners with 6 Tl. Through its 6 S, Pa shares edges with 6 Tl and 6 Mg, and corners with 6 Tl.", "The formation energy is relative to hcp Tl, hcp Mg, tetragonal Pa and orthorhombic S₈.", "No moments survive from a start with parallel spins.", "The band gap is indirect, from the zone-boundary point k = (0, 0, 0.5) to the zone-boundary point k = (0, 1, 0). The least direct gap lies at the zone-boundary point k = (0, 0, 0.5). Here k is in the reciprocal axes of the conventional cell."]}, "run_times": {"relaxation_and_ground_state": ["The learned potential PET-MAD, first guess at the structure, which DFT may not use (12 atoms): 9 s on 4 vCPUs (Intel Xeon).", "r²SCAN single point, 2 runs (12 atoms): 7 s (3×3×3 k-mesh) and 14 s (40 k-points, spin-polarised) on 4 vCPUs (AMD EPYC).", "r²SCAN relaxation, 2 runs (12 atoms): 7 s (40 k-points, 6 steps) and 10 s (180 k-points, 2 steps) on 16 vCPUs (AMD EPYC).", "r²SCAN single point with band energies (12 atoms, 40 k-points, bands at 77 k-points): 10 s on 16 vCPUs (AMD EPYC).", "r²SCAN single point with band energies (12 atoms, 40 k-points, bands at 37 k-points): 15 s on 4 vCPUs (AMD EPYC).", "r²SCAN+SOC single point with band energies, 2 runs (12 atoms, 3×3×3 k-mesh): 10 s (bands at 11 k-points) and 10 s (with a search for the band edges over many further k-points) on 16 vCPUs (AMD EPYC).", "Together these used 16 vCPU-minutes."]}}